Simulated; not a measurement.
{"material": "amorphous SiO₂/largely crystalline HfO₂ with an oxide layer of 75% Nb and 25% Ca", "family": "dipole layers between amorphous silica and largely crystalline hafnia", "design": {"dopant": "Ca", "codopant": "Nb", "share": 75}, "added_cations_1e14_per_cm2": {"Ca": 1.81, "Nb": 5.44}, "method": "Learned potentials made this structure. NEP89 quenched the two films, and PET-MAD relaxed them, and then, with every mass set to 25 u, melted the middle of the stack at 5000 K, held it at 3200 K for 4.5 ps, cooled it to 1400 K in 9 ps and then to 100 K, and relaxed it. r²SCAN at 500 eV (PAW, Γ point, dipole correction) then relaxed it for up to 12 steps, towards 0.12 eV/Å. Atoms tagged 0 stayed where the potentials put them, and those tagged 2 moved as one body. The undoped stacks' and crystalline oxides' values were calculated beforehand in the DFT code, with the same PAW files. A threshold shift is the vacuum step of a blank, which is the same stack with a layer of HfO₂, less this stack's.", "check_against_measurements": "This method missed its check: for six elements, differences between mean shifts were 0.32 V off, where 0.25 was allowed and predicting no change gives 0.44. That supports a large change's direction, and not its size. The other quantities are unchecked. No measured shift was compared for Ca. No measured shift was compared for Nb.", "limits": "There is no silicon channel, gate metal or fixed charge, and the layer was put at the interface by hand. The potentials have no explicit long-range electrostatics. PET-MAD's energies favour large dipoles more than r²SCAN's do, so it probably exaggerates differences between layers. The slab's free faces can set its gap. The melt's height is fixed by an assumed volume for each oxide, which the added thickness mostly repeats.", "note": "This is one small glass. Its step scatters from glass to glass by 0.6 to 1.2 V, depending on the layer, so only the mean of many is a prediction. A state's shares are as the DFT code divides it among the atoms, and another division would give other shares.", "zero_of_the_shifts": "The blank only adds HfO₂ to HfO₂, which should shift nothing, yet its vacuum step lies 0.26 ± 0.05 V from that of the stack with no layer, for an unknown cause. So the zero of these shifts is unsure by about that much, and those from the blank were mostly more negative than the measured ones.", "threshold_shift_of_all_cells_V": {"mean": -0.289, "standard_error": 0.073, "cells": 126, "mean_from_the_stack_with_no_layer": -0.029}, "r2SCAN": {"vacuum_step_hafnia_less_silica_eV": -1.269, "slab_gap_eV": 2.973, "highest_filled_state_shares": {"O": 0.93, "Si": 0.04, "Hf": 0.0, "Nb": 0.0, "Ca": 0.02}, "lowest_empty_state_shares": {"O": 0.32, "Si": 0.01, "Hf": 0.01, "Nb": 0.66, "Ca": 0.0}, "threshold_shift_V": -0.358, "largest_force_left_eV_per_angstrom": 0.097, "dopants": {"Ca": {"effective_coordination_number": 4.47, "oxygen_bond_angstrom": 2.349, "share_of_its_oxygens_on_Si": 0.6, "share_of_its_oxygens_on_Hf": 0.5}, "Nb": {"effective_coordination_number": 4.24, "oxygen_bond_angstrom": 1.887, "share_of_its_oxygens_on_Si": 0.35, "share_of_its_oxygens_on_Hf": 0.39}}, "Si_O_Si_bridges": 40, "oxygens_on_one_Si": 16, "O_O_bonds": 0}, "structure_from_the_learned_potentials": {"cell_angstrom": [10.5, 10.5, 30.0], "elements": "O O O Si O Si Si Si O O O O O O Si O Si Si O O O O O O Si O Si O O Si Si Si O Si O O O Si Si O O O O O O O O Si O O O Si O Si O O O O O O Si O Si O Si O Si O Si O Si O O O O O O O Hf O O O O O O Hf Hf Hf O Hf O Hf O O Hf O O O O O O O O O O Hf O O Hf O O O O Hf O Hf Hf O O O O Hf O Hf O O Hf O O O Hf Hf O O Hf Hf Hf Hf O Hf Hf O O Hf Nb Nb O O O O O Nb O O O Ca O Nb Nb Nb O O O O O Ca O O O", "tags": "1010001111111110011110001100010101011111001110111010111000000010011100001121121121221222111112221212112112221122111122222121122111112122222122211111111111111111111111111", "positions_angstrom": [[7.858, 10.481, 11.862], [4.009, 0.845, 6.053], [1.745, 1.946, 12.431], [4.506, 9.771, 6.168], [3.148, 3.468, 6.521], [2.521, 4.906, 7.117], [3.092, 5.093, 10.084], [9.2, 2.976, 9.576], [5.966, 1.442, 10.912], [3.51, 4.213, 13.923], [2.705, 7.616, 17.172], [1.978, 5.41, 15.83], [1.813, 5.839, 10.635], [8.936, 8.721, 10.357], [6.576, 3.831, 10.939], [4.399, 2.02, 8.413], [7.486, 9.611, 6.36], [4.649, 1.989, 10.033], [1.046, 4.265, 12.664], [3.555, 1.118, 10.871], [8.689, 8.276, 13.126], [7.993, 0.663, 6.218], [10.472, 0.589, 6.603], [8.596, 8.468, 5.945], [6.303, 10.46, 11.468], [6.896, 5.376, 10.465], [9.773, 7.464, 6.501], [3.448, 8.718, 5.457], [9.188, 4.302, 8.631], [3.034, 0.963, 12.424], [3.411, 1.947, 7.116], [8.984, 9.316, 11.893], [0.634, 7.739, 5.612], [1.323, 3.199, 11.462], [2.069, 1.305, 7.774], [5.554, 9.839, 12.81], [10.054, 4.478, 14.783], [1.108, 9.201, 13.014], [0.735, 6.821, 11.299], [7.978, 3.091, 10.632], [2.666, 6.396, 6.409], [0.243, 10.16, 8.998], [2.507, 9.966, 12.712], [2.655, 3.568, 10.548], [9.824, 6.134, 11.371], [9.349, 5.873, 6.428], [5.83, 9.634, 10.176], [8.64, 4.816, 15.575], [0.953, 8.071, 10.271], [8.902, 1.745, 8.497], [5.2, 3.522, 10.146], [9.834, 4.478, 7.142], [4.328, 5.868, 10.788], [1.526, 6.504, 16.979], [0.077, 2.867, 10.456], [1.863, 9.152, 7.297], [10.144, 7.732, 8.078], [6.03, 9.548, 5.587], [9.42, 3.087, 6.337], [0.948, 4.583, 7.291], [9.185, 1.55, 6.896], [3.348, 5.159, 8.474], [5.749, 6.539, 10.45], [7.209, 9.273, 7.922], [2.166, 7.961, 6.183], [6.246, 3.904, 12.54], [10.266, 8.669, 9.403], [6.218, 7.343, 11.796], [1.078, 0.036, 7.659], [4.611, 9.432, 7.766], [5.838, 8.989, 8.72], [5.655, 7.423, 9.109], [0.501, 2.685, 18.656], [1.209, 5.71, 18.385], [1.676, 4.386, 24.49], [4.863, 3.284, 15.884], [3.041, 2.619, 18.44], [4.115, 0.877, 24.54], [7.932, 0.232, 17.294], [8.387, 3.532, 20.016], [1.711, 2.64, 22.534], [7.506, 0.87, 19.252], [1.675, 0.886, 24.487], [6.928, 7.881, 24.491], [0.186, 0.826, 20.929], [5.553, 4.38, 23.017], [0.304, 4.383, 23.015], [8.221, 6.129, 24.115], [0.531, 4.306, 20.804], [6.744, 2.561, 20.335], [3.138, 7.314, 20.367], [1.446, 6.195, 20.383], [5.754, 7.814, 20.915], [4.118, 4.379, 24.541], [5.552, 0.878, 23.018], [9.366, 0.882, 24.543], [1.646, 9.533, 19.267], [1.713, 9.631, 22.533], [9.463, 6.156, 19.787], [9.368, 4.381, 24.541], [0.464, 7.956, 20.936], [3.598, 7.631, 13.322], [9.684, 2.634, 22.725], [4.302, 9.612, 19.229], [9.805, 0.026, 18.225], [8.219, 9.629, 24.116], [9.689, 9.634, 22.727], [4.436, 2.629, 22.728], [10.165, 9.713, 20.023], [3.018, 4.631, 20.404], [6.963, 6.132, 22.532], [9.687, 6.132, 22.722], [5.647, 8.744, 15.11], [4.684, 5.968, 20.051], [8.266, 8.726, 20.217], [9.728, 4.378, 18.952], [8.218, 2.631, 24.118], [4.438, 9.628, 22.725], [6.964, 9.626, 22.534], [6.927, 4.383, 24.488], [1.677, 7.88, 24.484], [6.366, 9.716, 19.939], [1.714, 6.128, 22.529], [9.624, 8.121, 15.079], [1.531, 0.127, 16.861], [4.438, 6.129, 22.725], [0.302, 0.885, 23.018], [0.628, 9.306, 14.541], [8.906, 4.607, 17.159], [5.707, 4.391, 20.905], [2.964, 9.677, 20.753], [2.012, 2.816, 20.297], [9.369, 7.879, 24.537], [5.687, 0.859, 20.959], [0.305, 7.88, 23.013], [5.556, 7.878, 23.018], [2.969, 6.128, 24.113], [2.968, 2.631, 24.116], [4.118, 7.878, 24.541], [7.764, 6.797, 20.542], [2.969, 9.628, 24.115], [6.961, 2.63, 22.535], [6.925, 0.88, 24.488], [2.96, 9.484, 17.649], [1.457, 4.11, 14.557], [5.184, 0.155, 14.854], [8.424, 9.098, 16.195], [5.624, 6.074, 14.377], [10.454, 9.95, 12.116], [6.618, 6.364, 19.054], [7.307, 4.089, 15.003], [5.271, 7.805, 13.452], [1.362, 2.611, 15.633], [4.14, 1.326, 13.599], [6.6, 9.333, 17.996], [8.164, 6.039, 12.622], [4.031, 0.005, 16.246], [4.428, 3.553, 17.692], [0.403, 1.533, 17.095], [5.357, 4.228, 14.247], [8.367, 6.408, 15.187], [4.364, 5.357, 18.131], [0.187, 7.206, 16.472], [1.084, 7.578, 12.728], [2.92, 1.089, 20.764], [6.807, 7.429, 16.856], [5.884, 2.909, 18.546], [9.256, 1.591, 16.328], [6.62, 0.866, 15.671]]}, "structure_after_r2SCAN": {"cell_angstrom": [10.5, 10.5, 30.0], "elements": "O O O Si O Si Si Si O O O O O O Si O Si Si O O O O O O Si O Si O O Si Si Si O Si O O O Si Si O O O O O O O O Si O O O Si O Si O O O O O O Si O Si O Si O Si O Si O Si O O O O O O O Hf O O O O O O Hf Hf Hf O Hf O Hf O O Hf O O O O O O O O O O Hf O O Hf O O O O Hf O Hf Hf O O O O Hf O Hf O O Hf O O O Hf Hf O O Hf Hf Hf Hf O Hf Hf O O Hf Nb Nb O O O O O Nb O O O Ca O Nb Nb Nb O O O O O Ca O O O", "tags": "1010001111111110011110001100010101011111001110111010111000000010011100001121121121221222111112221212112112221122111122222121122111112122222122211111111111111111111111111", "positions_angstrom": [[7.904, 10.601, 11.716], [4.009, 0.845, 6.053], [1.634, 1.924, 12.29], [4.506, 9.771, 6.168], [3.148, 3.468, 6.521], [2.521, 4.906, 7.117], [3.134, 5.117, 10.086], [9.173, 2.983, 9.562], [5.965, 1.552, 10.853], [3.407, 4.642, 13.839], [2.54, 8.227, 17.033], [1.919, 6.005, 15.704], [1.877, 5.894, 10.635], [8.931, 8.722, 10.307], [6.558, 3.872, 10.912], [4.399, 2.02, 8.413], [7.486, 9.611, 6.36], [4.631, 2.066, 10.005], [0.977, 4.302, 12.579], [3.551, 1.142, 10.79], [8.661, 8.418, 13.052], [7.993, 0.663, 6.218], [10.472, 0.589, 6.603], [8.596, 8.468, 5.945], [6.338, 10.579, 11.381], [6.925, 5.423, 10.478], [9.773, 7.464, 6.501], [3.448, 8.718, 5.457], [9.188, 4.302, 8.631], [2.96, 1.022, 12.305], [3.411, 1.947, 7.116], [8.989, 9.404, 11.795], [0.634, 7.739, 5.612], [1.286, 3.227, 11.401], [2.069, 1.305, 7.774], [5.586, 10.04, 12.731], [9.939, 5.252, 14.518], [1.106, 9.256, 12.942], [0.782, 6.874, 11.254], [7.967, 3.13, 10.632], [2.666, 6.396, 6.409], [0.243, 10.16, 8.998], [2.512, 10.016, 12.654], [2.663, 3.602, 10.552], [9.867, 6.199, 11.275], [9.349, 5.873, 6.428], [5.835, 9.699, 10.142], [8.553, 5.305, 15.454], [0.999, 8.115, 10.228], [8.902, 1.745, 8.497], [5.195, 3.601, 10.068], [9.834, 4.478, 7.142], [4.368, 5.886, 10.8], [1.424, 7.051, 16.858], [0.064, 2.886, 10.392], [1.863, 9.152, 7.297], [10.144, 7.732, 8.078], [6.03, 9.548, 5.587], [9.42, 3.087, 6.337], [0.948, 4.583, 7.291], [9.185, 1.55, 6.896], [3.348, 5.159, 8.474], [5.776, 6.578, 10.466], [7.209, 9.273, 7.922], [2.166, 7.961, 6.183], [6.13, 3.969, 12.487], [10.275, 8.672, 9.384], [6.271, 7.445, 11.762], [1.078, 0.036, 7.659], [4.611, 9.432, 7.766], [5.838, 8.989, 8.72], [5.655, 7.423, 9.109], [0.377, 3.281, 18.527], [1.154, 6.239, 18.261], [1.55, 5.06, 24.294], [4.828, 3.672, 15.764], [2.894, 3.255, 18.267], [3.989, 1.55, 24.344], [7.805, 0.798, 17.054], [8.277, 4.153, 19.863], [1.586, 3.313, 22.337], [7.338, 1.53, 18.99], [1.549, 1.559, 24.29], [6.802, 8.554, 24.294], [0.053, 1.493, 20.739], [5.427, 5.054, 22.82], [0.179, 5.056, 22.818], [8.095, 6.803, 23.918], [0.412, 4.977, 20.633], [6.617, 3.212, 20.143], [3.022, 7.969, 20.138], [1.348, 6.864, 20.207], [5.633, 8.483, 20.709], [3.992, 5.052, 24.344], [5.427, 1.552, 22.821], [9.24, 1.555, 24.346], [1.514, 10.221, 19.117], [1.588, 10.304, 22.336], [9.306, 6.81, 19.542], [9.243, 5.054, 24.344], [0.324, 8.601, 20.738], [3.642, 7.746, 12.907], [9.558, 3.307, 22.528], [4.164, 10.284, 19.04], [9.674, 0.659, 18.054], [8.093, 10.302, 23.92], [9.563, 10.308, 22.53], [4.31, 3.302, 22.531], [10.038, 10.366, 19.861], [2.921, 5.281, 20.232], [6.837, 6.805, 22.335], [9.561, 6.805, 22.525], [5.372, 9.047, 15.024], [4.564, 6.61, 19.844], [8.136, 9.384, 20.014], [9.637, 4.992, 18.817], [8.092, 3.304, 23.921], [4.312, 10.301, 22.528], [6.838, 10.299, 22.337], [6.802, 5.056, 24.291], [1.551, 8.553, 24.288], [6.236, 10.381, 19.71], [1.588, 6.801, 22.332], [9.46, 8.49, 15.041], [1.408, 0.775, 16.654], [4.312, 6.802, 22.528], [0.176, 1.558, 22.821], [0.61, 9.448, 14.45], [8.913, 4.938, 16.98], [5.603, 5.06, 20.718], [2.868, 10.373, 20.576], [1.889, 3.478, 20.121], [9.243, 8.552, 24.34], [5.561, 1.515, 20.763], [0.179, 8.554, 22.816], [5.43, 8.552, 22.821], [2.843, 6.802, 23.916], [2.842, 3.304, 23.919], [3.992, 8.552, 24.344], [7.645, 7.457, 20.35], [2.843, 10.301, 23.918], [6.835, 3.303, 22.338], [6.799, 1.553, 24.291], [2.79, 10.097, 17.484], [1.366, 4.686, 14.418], [5.091, 0.457, 14.718], [8.323, 9.641, 16.045], [5.516, 6.373, 14.36], [10.478, 9.987, 12.0], [6.488, 6.986, 18.88], [7.315, 4.521, 14.776], [5.245, 8.026, 13.327], [1.184, 3.279, 15.534], [4.035, 1.522, 13.445], [6.462, 9.936, 17.793], [8.261, 6.117, 12.58], [3.98, 0.524, 16.157], [4.267, 4.175, 17.502], [0.223, 2.121, 16.972], [5.275, 4.542, 14.129], [8.126, 6.892, 15.309], [4.254, 5.995, 17.903], [0.004, 7.669, 16.487], [1.094, 7.624, 12.697], [2.806, 1.773, 20.603], [6.575, 7.95, 16.748], [5.707, 3.592, 18.398], [9.14, 2.136, 16.092], [6.544, 1.279, 15.388]]}, "run_times": ["melt and quench of 2 cells with the learned potential PET-MAD, 64 runs (169 atoms): 3,051 to 6,367 s each on 4 vCPUs (AMD EPYC).", "r²SCAN relaxation, 128 runs (169 atoms): 98 to 828 s each on 16 vCPUs (AMD EPYC, Intel Xeon).", "HSE06 single point, 3 runs (169 atoms): 492 to 898 s each on 16 vCPUs (AMD EPYC, Intel Xeon)."]}